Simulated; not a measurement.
{"formula": "ScZrCS", "space_group": "P-3m1", "property": "plasma frequency and Fermi velocity", "method": {"name": "r²SCAN", "program": "The DFT code and BoltzTraP2 26.3.1", "known_error": "In our tests on 28 metals, its plasma frequencies missed the measured ones by 13% in the median and were mostly too high, most of all in the magnets Fe and FeSn, at 1.7 and 2.6 times the measured."}, "notes": ["BoltzTraP2 interpolated the bands from 1293 irreducible k-points. The sums over the Fermi surface are at 300 K, without spin–orbit coupling. The plasma frequency is Drude's, unscreened. All electrons are taken to have one mean free path λ, which isn't calculated. Correlations that make electrons heavier are left out."], "structure": {"cell": {"a": 3.44, "c": 12.059}, "sites": [["Sc", "2d", "1/3", "2/3", 0.1], ["Zr", "2d", "1/3", "2/3", 0.3984], ["C", "1a", 0, 0, 0], ["C", "1b", 0, 0, 0.5], ["S", "2d", "1/3", "2/3", 0.7502]], "relaxed_in": "r²SCAN", "starting_structure": "a calculated one from the Open Quantum Materials Database"}, "values": {"plasma_frequency_eV": 2.72, "rms_fermi_velocity_1e5_m_per_s": 4.42, "resistivity_times_mean_free_path_1e-16_ohm_m2": 31.9, "lowest_plasma_frequency_eV": 0.75, "highest_plasma_frequency_eV": 3.29, "resistivity_times_mean_free_path_along_best_axis_1e-16_ohm_m2": 22.0, "resistivity_times_mean_free_path_along_worst_axis_1e-16_ohm_m2": 311}, "ground_state": {"method": "r²SCAN", "program": "dft", "energy_above_hull_meV_per_atom": 30, "magnetic_order": "none"}, "notes_on_the_results": {"notes": ["The plasma frequency is 3.29 eV in the ab plane and 0.75 along c, with a root mean square of 2.72. On their own k-mesh, these sums have 0.22 states per eV and atom at the Fermi level.", "The resistivity times λ is 22.0 × 10⁻¹⁶ Ω m² in the ab plane and 311 along c, with a harmonic mean of 31.9."]}, "run_times": {"this_property": ["r²SCAN single point with band energies (8 atoms, 450 k-points, bands at 88 k-points): 13 s on 4 vCPUs (AMD EPYC).", "r²SCAN single point with band energies, 6 runs (8 atoms, 450 k-points): from 7 s (bands at 182 k-points) to 17 s (bands at 1,293 k-points) on 16 vCPUs (AMD EPYC), summing to 69 s.", "BoltzTraP2, band interpolation and Boltzmann transport, 4 runs (8 atoms, 3 bands): from 4 s (88 irreducible k-points) to 13 s (1,293 irreducible k-points) on 4 vCPUs (AMD EPYC), summing to 28 s.", "Together these used 21 vCPU-minutes."]}}